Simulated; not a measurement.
{"formula": "K2NaGaP2", "space_group": "Ibam", "property": "Seebeck coefficient against doping and temperature", "of": {"carriers": "holes"}, "method": {"name": "Boltzmann equation at a constant relaxation time, on HSE06's bands with spin–orbit coupling, as our own script fitted them to its levels and r²SCAN's", "program": "The DFT code and BoltzTraP2 26.3.1", "known_error": "In our only tests with gaps over 1 eV in r²SCAN, on three oxides and TiCoSb, whose gaps reach 2.2 eV, it fell short of all 14 measured coefficients, typically by a third."}, "notes": ["BoltzTraP2 interpolated the bands from 370 k-points that symmetry leaves distinct, and misses further points near the edges by about 2 meV.", "Each mass is that of one parabolic band with as many holes and the same conductivity or Seebeck coefficient.", "The values without an axis are for grains of all orientations side by side.", "While one sign of carrier conducts, the coefficient depends on how the relaxation time changes with energy, and not on its length. The second set of values has scattering in proportion to the density of states, which in doped crystals missed measurements by more, nearly always falling short, and sometimes had the wrong sign.", "Doping only moves the Fermi level in the static crystal's bands, which is crude at 10²¹ per cm³. Phonon drag and polarons are left out, and whether the crystal can be so doped or so heated isn't calculated.", "The remaining notes are on the crystal's structure and ground state.", "The gap in r²SCAN+rVV10 is typically 20 to 30% too narrow, by our tests."], "caution": "Some of these results are doubtful; see the notes after them.", "structure": {"cell": {"a": 6.54, "b": 14.387, "c": 6.35}, "sites": [["K", "8j", 0.2407, 0.1741, 0], ["Na", "4a", 0, 0, 0.25], ["Ga", "4b", 0.5, 0, 0.25], ["P", "8j", 0.2, 0.4075, 0]], "relaxed_in": "r²SCAN+rVV10", "starting_structure": "a measured one from the Crystallography Open Database"}, "values": {"net_doping_per_cm3": [1e+18, 1e+19, 1e+20, 1e+21], "seebeck_coefficient_microvolt_per_K": {"300 K": [659, 461, 271, 116], "600 K": [765, 566, 370, 183], "900 K": [811, 612, 414, 220]}, "seebeck_coefficient_with_scattering_by_density_of_states_microvolt_per_K": {"300 K": [565, 368, 179, 49], "600 K": [689, 491, 296, 127], "900 K": [764, 565, 369, 188]}, "seebeck_coefficient_by_axis_microvolt_per_K": {"a": {"300 K": [635, 438, 247, 94], "600 K": [741, 543, 346, 163], "900 K": [791, 593, 395, 203]}, "b": {"300 K": [751, 553, 355, 150], "600 K": [805, 607, 408, 209], "900 K": [833, 634, 436, 236]}, "c": {"300 K": [710, 512, 319, 144], "600 K": [795, 597, 399, 205], "900 K": [832, 633, 435, 238]}}, "conductivity_over_relaxation_time_1e18_per_ohm_m_s": {"300 K": [0.018, 0.18, 1.7, 13], "600 K": [0.012, 0.12, 1.2, 10], "900 K": [0.0093, 0.092, 0.92, 8.5]}, "conductivity_over_relaxation_time_by_axis_1e18_per_ohm_m_s": {"a": {"300 K": [0.038, 0.37, 3.5, 22], "600 K": [0.02, 0.2, 2.0, 16], "900 K": [0.014, 0.14, 1.4, 13]}, "b": {"300 K": [0.002, 0.02, 0.21, 2.5], "600 K": [0.0022, 0.022, 0.22, 2.2], "900 K": [0.002, 0.02, 0.2, 1.9]}, "c": {"300 K": [0.014, 0.14, 1.4, 14], "600 K": [0.013, 0.13, 1.3, 12], "900 K": [0.011, 0.11, 1.1, 11]}}, "fermi_level_below_the_valence_band_top_eV": {"300 K": [-0.13, -0.07, -0.01, 0.07], "600 K": [-0.34, -0.22, -0.1, 0.03], "900 K": [-0.57, -0.39, -0.21, -0.02]}, "conductivity_mass_in_electron_masses": {"300 K": [1.6, 1.6, 1.7, 2.2], "600 K": [2.4, 2.4, 2.4, 2.8], "900 K": [3.0, 3.0, 3.1, 3.3]}, "seebeck_mass_in_electron_masses": {"300 K": [3.6, 3.6, 3.8, 4.3], "600 K": [4.1, 4.1, 4.1, 4.1], "900 K": [3.9, 3.9, 3.9, 3.8]}, "highest_power_factor_over_relaxation_time_1e10_W_per_m_K2_s": {"300 K": 18, "600 K": 34, "900 K": 41}, "doping_at_that_power_factor_per_cm3": {"300 K": 6e+20, "600 K": 1e+21, "900 K": 1e+21}, "seebeck_coefficient_at_that_power_factor_microvolt_per_K": {"300 K": 148, "600 K": 183, "900 K": 220}, "gap_of_these_bands_eV": 2.25}, "ground_state": {"method": "r²SCAN+rVV10", "program": "dft", "energy_above_hull_meV_per_atom": 0, "magnetic_order": "none"}, "notes_on_the_results": {"notes": ["The bands are r²SCAN's, corrected by a fit to HSE06's own levels at 37 k-points. Near the edges the fit misses a point that is left out of it by about 4 meV, on average.", "The bands have a gap of 2.25 eV, against a gap of 1.85 eV in r²SCAN with spin–orbit coupling.", "Within 0.3 eV of their top, the valence bands have maxima at Γ (one valley), at a point near k = (0.32, 0.01, 0) (2 valleys, 0.04 eV lower), at a point near k = (0.01, 0, 0.35) (2 valleys, 0.05 eV lower), at the zone-boundary point k = (0, 1, 0) (one valley, 0.12 eV lower) and further off at other points. Here k is in the reciprocal axes of the conventional cell. Valleys with a barrier of under 15 meV between them count as one.", "The highest power factor is sought among the dopings of 10¹⁷ to 10²¹ per cm³ that give the coefficient the carriers' own sign, and leave the Fermi level within 0.5 eV of the gap. At 600 and 900 K it is still rising at one of those limits."]}, "run_times": {"this_property": ["r²SCAN single point, 2 runs (12 atoms): 8 s (32 k-points) and 14 s (128 k-points) on 4 vCPUs (AMD EPYC).", "r²SCAN single point with band energies (12 atoms, 32 k-points, bands at 61 k-points): 8 s on 16 vCPUs (AMD EPYC).", "r²SCAN single point with band energies, 2 runs (12 atoms, 32 k-points): 12 s (bands at 20 k-points) and 17 s (bands at 47 k-points) on 4 vCPUs (AMD EPYC).", "r²SCAN+SOC single point with band energies, 9 runs (12 atoms, 32 k-points): from 9 s (bands at 5 k-points) to 31 s (bands at 84 k-points) on 16 vCPUs (AMD EPYC), summing to 2.9 min.", "Gaussian-process model of a hybrid's correction to the bands, 3 runs: 2 s each on 4 vCPUs (AMD EPYC), summing to 6 s.", "HSE06+SOC single point with band energies, 2 runs (12 atoms, 16 k-points, light settings): 74 s (bands at 13 k-points) and 97 s (bands at 18 k-points) on 16 vCPUs (AMD EPYC).", "BoltzTraP2, band interpolation and Boltzmann transport (12 atoms, 10 bands, 370 irreducible k-points): 12 s on 4 vCPUs (AMD EPYC).", "BoltzTraP2, band interpolation and search for valleys (12 atoms, 10 bands, 370 irreducible k-points): 9 s on 4 vCPUs (AMD EPYC).", "Together these used 99 vCPU-minutes."]}}